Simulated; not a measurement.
{"formula": "Au7Al", "space_group": "Fm-3m", "property": "plasma frequency and Fermi velocity", "method": {"name": "r²SCAN", "program": "The DFT code and BoltzTraP2 26.3.1", "known_error": "In our tests on 28 metals, its plasma frequencies missed the measured ones by 13% in the median and were mostly too high, most of all in the magnets Fe and FeSn, at 1.7 and 2.6 times the measured."}, "notes": ["BoltzTraP2 interpolated the bands from 145 irreducible k-points. The sums over the Fermi surface are at 300 K, without spin–orbit coupling. The plasma frequency is Drude's, unscreened. All electrons are taken to have one mean free path λ, which isn't calculated. Correlations that make electrons heavier are left out."], "values": {"plasma_frequency_eV": 6.98, "rms_fermi_velocity_1e5_m_per_s": 10.6, "resistivity_times_mean_free_path_1e-16_ohm_m2": 11.2}, "structure": {"cell": {"a": 8.199}, "sites": [["Au", "4a", 0, 0, 0], ["Au", "24d", 0, 0.25, 0.25], ["Al", "4b", 0.5, 0.5, 0.5]], "relaxed_in": "r²SCAN", "starting_structure": "a calculated one from the Alexandria database"}, "ground_state": {"method": "r²SCAN", "program": "dft", "energy_above_hull_meV_per_atom": 52, "magnetic_order": "none"}, "notes_on_the_results": {"notes": ["On their own k-mesh, these sums have 0.28 states per eV and atom at the Fermi level."]}, "run_times": {"this_property": ["r²SCAN single point with band energies, 3 runs (8 atoms, 7×7×7 k-mesh): from 11 s (bands at 29 k-points) to 18 s (bands at 145 k-points) on 4 vCPUs (AMD EPYC), summing to 43 s.", "r²SCAN single point with band energies, 2 runs (8 atoms, 7×7×7 k-mesh, bands at 320 k-points): 13 to 14 s each on 16 vCPUs (AMD EPYC).", "BoltzTraP2, band interpolation and Boltzmann transport, 3 runs (8 atoms): from 10 s (5 bands, 72 irreducible k-points) to 11 s (4 bands, 29 irreducible k-points) on 4 vCPUs (Intel Xeon), summing to 31 s.", "Together these used 12 vCPU-minutes."]}}